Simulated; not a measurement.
{"material": "amorphous SiO₂/largely crystalline HfO₂ with an oxide layer of 50% Li and 50% Lu", "family": "dipole layers between amorphous silica and largely crystalline hafnia", "design": {"dopant": "Li", "codopant": "Lu", "share": 50}, "added_cations_1e14_per_cm2": {"Li": 3.63, "Lu": 3.63}, "method": "Learned potentials made this structure. NEP89 quenched the two films, and PET-MAD relaxed them, and then, with every mass set to 25 u, melted the middle of the stack at 5000 K, held it at 3200 K for 4.5 ps, cooled it to 1400 K in 9 ps and then to 100 K, and relaxed it. r²SCAN at 500 eV (PAW, Γ point, dipole correction) then relaxed it for up to 12 steps, towards 0.12 eV/Å. Atoms tagged 0 stayed where the potentials put them, and those tagged 2 moved as one body. The undoped stacks' and crystalline oxides' values were calculated beforehand in the DFT code, with the same PAW files. A threshold shift is the vacuum step of a blank, which is the same stack with a layer of HfO₂, less this stack's.", "check_against_measurements": "This method missed its check: for six elements, differences between mean shifts were 0.32 V off, where 0.25 was allowed and predicting no change gives 0.44. That supports a large change's direction, and not its size. The other quantities are unchecked. No measured shift was compared for Li. No measured shift was compared for Lu.", "limits": "There is no silicon channel, gate metal or fixed charge, and the layer was put at the interface by hand. The potentials have no explicit long-range electrostatics. PET-MAD's energies favour large dipoles more than r²SCAN's do, so it probably exaggerates differences between layers. The slab's free faces can set its gap. The melt's height is fixed by an assumed volume for each oxide, which the added thickness mostly repeats.", "note": "This is one small glass. Its step scatters from glass to glass by 0.6 to 1.2 V, depending on the layer, so only the mean of many is a prediction. A state's shares are as the DFT code divides it among the atoms, and another division would give other shares.", "zero_of_the_shifts": "The blank only adds HfO₂ to HfO₂, which should shift nothing, yet its vacuum step lies 0.26 ± 0.05 V from that of the stack with no layer, for an unknown cause. So the zero of these shifts is unsure by about that much, and those from the blank were mostly more negative than the measured ones.", "threshold_shift_of_all_cells_V": {"mean": -0.632, "standard_error": 0.084, "cells": 128, "mean_from_the_stack_with_no_layer": -0.367}, "r2SCAN": {"vacuum_step_hafnia_less_silica_eV": -0.212, "slab_gap_eV": 4.446, "highest_filled_state_shares": {"O": 0.95, "Si": 0.0, "Hf": 0.05, "Lu": 0.0, "Li": 0.0}, "lowest_empty_state_shares": {"O": 0.66, "Si": 0.2, "Hf": 0.06, "Lu": 0.03, "Li": 0.05}, "threshold_shift_V": -1.465, "largest_force_left_eV_per_angstrom": 0.041, "dopants": {"Li": {"effective_coordination_number": 3.36, "oxygen_bond_angstrom": 1.979, "share_of_its_oxygens_on_Si": 0.77, "share_of_its_oxygens_on_Hf": 0.31}, "Lu": {"effective_coordination_number": 5.08, "oxygen_bond_angstrom": 2.182, "share_of_its_oxygens_on_Si": 0.58, "share_of_its_oxygens_on_Hf": 0.47}}, "Si_O_Si_bridges": 41, "oxygens_on_one_Si": 14, "O_O_bonds": 0}, "structure_from_the_learned_potentials": {"cell_angstrom": [10.5, 10.5, 28.0], "elements": "O O O O Si O O Si Si Si O O Si O O O O Si Si O O O O O Si Si O Si O O O O O Si Si Si O Si Si Si Si O O O O O O Si O O O O O O O O O O Si Si Si O O Si O O Si O O O Si O O O Hf O O Hf O O O Hf O O Hf O Hf Hf O O O O Hf Hf Hf O O O Hf Hf O O O O O O O Hf Hf Hf Hf O O Hf Hf O O O O Hf O O Hf Hf O Hf O Hf O O O Hf O O O O O O Hf O O O O O Lu O O Lu Li Li O O O Lu O Li O Li O Lu", "tags": "0100101111100111011011101001101010000000011100100110101000010000011011102121121212222122211211122112222222111111122211111211211212121212222212111111111111111111", "positions_angstrom": [[6.782, 2.084, 7.621], [8.623, 8.265, 11.17], [2.41, 1.189, 8.419], [6.141, 0.869, 5.382], [0.837, 6.225, 12.064], [6.708, 7.78, 6.65], [5.165, 0.759, 12.699], [10.312, 2.408, 10.877], [9.712, 5.082, 9.768], [6.356, 0.14, 13.736], [2.236, 5.477, 12.343], [4.824, 8.987, 5.503], [7.979, 6.825, 7.068], [4.466, 5.764, 13.406], [5.639, 10.288, 15.128], [0.512, 5.597, 10.608], [10.348, 5.186, 8.303], [2.765, 2.047, 9.728], [7.924, 7.437, 9.916], [9.706, 1.882, 8.024], [1.364, 2.548, 10.371], [6.376, 7.762, 9.944], [8.375, 5.859, 10.2], [5.014, 4.557, 7.819], [5.249, 1.625, 11.262], [10.426, 5.354, 6.688], [1.465, 5.712, 6.236], [9.759, 3.999, 13.348], [1.947, 9.169, 9.636], [2.702, 5.34, 8.514], [9.423, 3.554, 10.188], [10.083, 3.88, 6.132], [10.494, 2.814, 12.445], [9.359, 0.531, 8.858], [7.016, 2.098, 6.009], [4.957, 0.007, 6.11], [5.346, 5.989, 5.56], [6.513, 0.741, 8.478], [1.21, 9.049, 8.142], [5.143, 7.518, 6.17], [9.977, 2.309, 6.478], [6.978, 6.801, 12.679], [9.164, 8.333, 13.75], [3.089, 3.258, 13.44], [9.336, 6.486, 6.193], [7.905, 10.429, 8.497], [3.638, 1.288, 10.88], [2.366, 6.455, 7.387], [0.948, 1.643, 6.143], [1.503, 10.341, 12.086], [6.08, 1.004, 10.016], [7.331, 5.355, 7.257], [10.272, 5.54, 13.085], [8.602, 1.874, 5.669], [4.61, 5.676, 10.403], [1.222, 7.476, 7.932], [6.362, 3.542, 5.608], [3.753, 7.246, 7.033], [2.174, 0.802, 6.823], [2.054, 9.047, 11.275], [5.979, 4.816, 6.538], [10.334, 9.829, 8.417], [5.356, 10.391, 7.707], [4.13, 4.898, 9.135], [1.809, 9.721, 6.794], [1.009, 7.827, 11.907], [3.092, 4.854, 13.644], [3.577, 0.885, 6.002], [9.647, 0.991, 10.418], [3.535, 8.662, 11.719], [7.966, 8.12, 12.727], [8.545, 7.534, 8.388], [7.682, 5.3, 20.792], [2.474, 3.929, 18.747], [2.43, 6.419, 21.088], [2.602, 9.117, 18.084], [8.184, 3.856, 13.058], [9.432, 1.168, 21.09], [9.468, 9.167, 18.792], [7.68, 7.826, 20.6], [2.508, 0.28, 15.032], [4.18, 3.835, 22.188], [4.172, 2.579, 20.605], [5.931, 7.792, 22.551], [2.43, 1.17, 21.09], [5.951, 3.872, 18.58], [5.932, 6.418, 21.083], [4.18, 9.084, 22.186], [2.433, 4.985, 22.618], [7.731, 1.575, 16.788], [0.472, 6.824, 16.832], [0.677, 7.826, 20.602], [7.648, 8.008, 18.404], [2.211, 0.316, 16.947], [4.163, 2.748, 18.441], [5.934, 4.984, 22.612], [0.678, 2.576, 20.607], [5.679, 9.134, 18.206], [7.844, 2.946, 15.077], [5.932, 1.168, 21.088], [9.431, 2.54, 22.56], [2.428, 7.792, 22.558], [5.93, 10.232, 22.615], [2.432, 10.234, 22.616], [4.18, 0.053, 20.796], [7.68, 2.576, 20.604], [7.936, 4.098, 16.863], [9.483, 5.402, 17.392], [7.686, 2.837, 18.536], [0.722, 2.865, 18.531], [4.175, 7.824, 18.483], [6.823, 9.324, 12.883], [7.474, 1.264, 13.988], [0.68, 9.081, 22.187], [7.681, 9.08, 22.185], [9.432, 10.231, 22.616], [2.378, 6.647, 18.85], [4.178, 1.171, 17.092], [5.946, 6.696, 18.926], [9.421, 0.142, 17.412], [9.434, 3.961, 18.864], [7.681, 0.051, 20.798], [2.464, 5.293, 17.11], [6.036, 0.234, 17.069], [9.43, 7.789, 22.554], [0.706, 8.077, 18.371], [0.458, 9.481, 16.76], [7.682, 3.834, 22.185], [6.278, 4.127, 14.905], [9.43, 4.983, 22.614], [9.773, 3.587, 14.898], [0.681, 3.832, 22.191], [2.353, 1.414, 18.9], [5.93, 2.543, 22.556], [0.534, 1.513, 16.999], [0.681, 0.049, 20.797], [0.683, 5.298, 20.798], [2.43, 2.543, 22.562], [9.433, 6.417, 21.085], [4.172, 7.828, 20.602], [9.354, 1.412, 18.976], [4.18, 5.302, 20.797], [6.075, 1.363, 18.896], [0.69, 4.304, 17.057], [5.958, 5.241, 16.927], [2.48, 5.466, 15.013], [7.821, 6.673, 16.938], [6.267, 4.676, 12.836], [10.113, 8.054, 15.376], [10.364, 9.319, 12.641], [9.45, 6.679, 18.964], [3.613, 3.399, 9.604], [5.649, 3.099, 11.608], [5.114, 7.362, 11.542], [7.789, 9.523, 16.959], [2.143, 4.418, 10.744], [4.065, 4.076, 16.871], [3.86, 6.864, 14.953], [4.174, 6.74, 16.8], [2.882, 1.125, 13.247]]}, "structure_after_r2SCAN": {"cell_angstrom": [10.5, 10.5, 28.0], "elements": "O O O O Si O O Si Si Si O O Si O O O O Si Si O O O O O Si Si O Si O O O O O Si Si Si O Si Si Si Si O O O O O O Si O O O O O O O O O O Si Si Si O O Si O O Si O O O Si O O O Hf O O Hf O O O Hf O O Hf O Hf Hf O O O O Hf Hf Hf O O O Hf Hf O O O O O O O Hf Hf Hf Hf O O Hf Hf O O O O Hf O O Hf Hf O Hf O Hf O O O Hf O O O O O O Hf O O O O O Lu O O Lu Li Li O O O Lu O Li O Li O Lu", "tags": "0100101111100111011011101001101010000000011100100110101000010000011011102121121212222122211211122112222222111111122211111211211212121212222212111111111111111111", "positions_angstrom": [[6.782, 2.084, 7.621], [8.678, 8.093, 11.112], [2.41, 1.189, 8.419], [6.141, 0.869, 5.382], [0.806, 6.172, 12.03], [6.708, 7.78, 6.65], [5.184, 0.693, 12.585], [10.293, 2.404, 10.883], [9.59, 5.075, 9.724], [6.372, -0.047, 13.511], [2.137, 5.256, 12.126], [4.824, 8.987, 5.503], [7.979, 6.825, 7.068], [4.382, 5.634, 13.23], [5.668, 10.008, 14.866], [0.311, 5.738, 10.561], [10.348, 5.186, 8.303], [2.733, 2.068, 9.724], [7.868, 7.383, 9.873], [9.706, 1.882, 8.024], [1.315, 2.581, 10.309], [6.35, 7.804, 9.914], [8.178, 5.757, 10.056], [5.014, 4.557, 7.819], [5.214, 1.588, 11.191], [10.426, 5.354, 6.688], [1.465, 5.712, 6.236], [9.704, 3.992, 13.312], [1.96, 9.12, 9.625], [2.702, 5.34, 8.514], [9.404, 3.549, 10.183], [10.083, 3.88, 6.132], [10.486, 2.805, 12.45], [9.359, 0.531, 8.858], [7.016, 2.098, 6.009], [4.957, 0.007, 6.11], [5.346, 5.989, 5.56], [6.513, 0.741, 8.478], [1.21, 9.049, 8.142], [5.143, 7.518, 6.17], [9.977, 2.309, 6.478], [6.992, 6.668, 12.616], [9.108, 8.265, 13.694], [3.139, 3.058, 13.231], [9.336, 6.486, 6.193], [7.905, 10.429, 8.497], [3.61, 1.252, 10.817], [2.366, 6.455, 7.387], [0.948, 1.643, 6.143], [1.407, 10.314, 11.991], [6.082, 0.938, 10.002], [7.331, 5.355, 7.257], [10.241, 5.529, 13.082], [8.602, 1.874, 5.669], [4.627, 5.73, 10.356], [1.222, 7.476, 7.932], [6.362, 3.542, 5.608], [3.753, 7.246, 7.033], [2.174, 0.802, 6.823], [2.036, 9.014, 11.262], [5.979, 4.816, 6.538], [10.334, 9.829, 8.417], [5.356, 10.391, 7.707], [4.13, 4.898, 9.135], [1.809, 9.721, 6.794], [1.09, 7.765, 11.966], [3.045, 4.646, 13.407], [3.577, 0.885, 6.002], [9.622, 0.992, 10.417], [3.536, 8.748, 11.739], [7.97, 7.985, 12.631], [8.545, 7.534, 8.388], [7.648, 4.753, 20.528], [2.453, 3.419, 18.53], [2.396, 5.872, 20.824], [2.563, 8.606, 17.835], [8.168, 3.75, 12.921], [9.398, 0.62, 20.825], [9.432, 8.653, 18.52], [7.646, 7.279, 20.335], [2.479, -0.122, 14.822], [4.146, 3.288, 21.924], [4.138, 2.032, 20.341], [5.896, 7.245, 22.287], [2.396, 0.623, 20.826], [5.876, 3.349, 18.383], [5.898, 5.871, 20.819], [4.145, 8.537, 21.922], [2.399, 4.438, 22.354], [7.69, 1.14, 16.502], [0.418, 6.337, 16.56], [0.643, 7.278, 20.338], [7.623, 7.496, 18.13], [2.164, -0.18, 16.733], [4.115, 2.249, 18.198], [5.899, 4.436, 22.348], [0.644, 2.029, 20.343], [5.636, 8.625, 17.919], [7.772, 2.664, 14.878], [5.897, 0.621, 20.824], [9.397, 1.993, 22.296], [2.394, 7.245, 22.294], [5.896, 9.685, 22.351], [2.397, 9.687, 22.352], [4.146, -0.494, 20.532], [7.646, 2.029, 20.34], [7.794, 3.651, 16.692], [9.46, 4.871, 17.068], [7.638, 2.331, 18.299], [0.691, 2.362, 18.282], [4.134, 7.356, 18.252], [6.762, 9.147, 12.608], [7.556, 1.012, 13.712], [0.646, 8.534, 21.923], [7.647, 8.533, 21.921], [9.397, 9.684, 22.352], [2.338, 6.134, 18.595], [4.142, 0.666, 16.877], [5.919, 6.18, 18.656], [9.385, -0.357, 17.15], [9.404, 3.439, 18.558], [7.647, -0.496, 20.534], [2.445, 4.809, 16.887], [6.017, -0.229, 16.846], [9.396, 7.242, 22.29], [0.655, 7.549, 18.118], [0.435, 8.986, 16.512], [7.648, 3.287, 21.92], [6.181, 3.766, 14.685], [9.396, 4.436, 22.35], [9.616, 3.645, 14.882], [0.647, 3.285, 21.927], [2.298, 0.889, 18.641], [5.896, 1.996, 22.292], [0.489, 1.031, 16.732], [0.647, -0.498, 20.533], [0.649, 4.751, 20.534], [2.395, 1.996, 22.297], [9.399, 5.87, 20.821], [4.138, 7.281, 20.338], [9.307, 0.887, 18.715], [4.146, 4.755, 20.533], [6.07, 0.833, 18.645], [0.711, 3.806, 16.834], [5.878, 4.797, 16.775], [2.395, 5.165, 14.792], [7.805, 6.211, 16.644], [6.229, 4.58, 12.713], [10.083, 7.607, 15.219], [10.394, 9.296, 12.746], [9.422, 6.144, 18.68], [3.585, 3.407, 9.568], [5.633, 3.07, 11.43], [5.119, 7.409, 11.553], [7.742, 9.053, 16.723], [1.879, 4.568, 10.289], [4.017, 3.587, 16.618], [3.73, 6.588, 14.818], [4.14, 6.275, 16.577], [2.916, 0.915, 13.147]]}, "run_times": ["melt and quench of 2 cells with the learned potential PET-MAD, 64 runs (160 atoms): 1,886 to 5,383 s each on 4 vCPUs (AMD EPYC, Intel Xeon).", "r²SCAN relaxation, 128 runs (160 atoms): 102 to 1,441 s each on 16 vCPUs (AMD EPYC, Intel Xeon).", "HSE06 single point, 4 runs (160 atoms): 375 to 519 s each on 16 vCPUs (AMD EPYC)."]}